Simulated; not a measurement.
{"material": "amorphous La₀.₇Ta₀.₃O₁.₈ on Ge", "family": "amorphous insulators on silicon, germanium and other cubic channels", "design": {"channel": "Ge", "host": "La", "guest": "Ta", "share": 0.3, "nitrogen": 0}, "what": "one periodic stack of amorphous La₀.₇Ta₀.₃O₁.₈ and Ge(001), with two interfaces", "formula": "La28Ta12Ge88O88", "method": "A stack is periodic, with two abrupt interfaces on Ge(001), and has no native oxide, interlayer, hydrogen or fixed charge. The insulator has just enough extra anions to take the electrons of the faces' cut bonds. The insulator was melted and quenched between the faces by the learned potential PET-MAD, with every mass set to 25 u, under restraints that keep the channel whole, its back bonds free of anions, the anions apart and the film unpolarised. Then r²SCAN relaxed it for up to about eight steps at one k-point, with the channel's inner planes held, and lined up the two sides by the potentials at their atoms. The insulator's edges are medians over 6 cells of the glass alone, which PET-MAD quenched and r²SCAN relaxed. They are from PBE0 with 1/ε∞ of exact exchange, in one snapshot of PET-MAD's zero-point and 300 K vibrations. The channel's edges are HSE06's at r²SCAN's lattice, with the valence edge raised as spin–orbit coupling raises r²SCAN's. The code is our DFT code, but for the channel's lattice and spin–orbit shift and the glass's ε∞, which are VASP's.", "check_against_measurements": {"summary": "This method failed its check, against internal photoemission from one group on 12 channels and photoemission from seven groups on silicon. Between channels, a change in the insulator's conduction edge over the channel's valence edge was 0.68 eV off (root mean square), where 0.5 was allowed and predicting no change gives 0.70. A change of insulator was 0.69 eV off for electrons, against 0.64, and 0.87 for holes, against 0.92. Without silica, both were about twice as far off as predicting no change. Against internal photoemission, the conduction edges of insulators other than silica lay 0.5 eV too low on silicon, on average, and 0.5 eV too high on germanium. Barriers for holes were 0.7 eV too high on average, and Al₂O₃'s and HfO₂'s on silicon 0.9 to 2.3 eV too high. Nine of the alloy channels weren't compared, SiGe among them. The channel's gap, which the barrier for electrons subtracts, is unchecked, as are the density, the permittivity and the bonds.", "properties": {}}, "caveats": ["The potential feels no long-range field, and it sets where the ions near the interface end up, and so the interface's dipole. Melting eight pairs again in r²SCAN moved their mean barriers by up to 0.7 eV, and the standard errors leave that out.", "A stack has a gap if r²SCAN gives it over 0.3 eV at its one k-point. The others are averaged in, and the mean is unsound if they are the majority.", "By our own rule, a cell is partly crystallised if its cations' strongest Bragg peak is over half a perfect crystal's. Glassy ones have 0.15 to 0.4 of it, and some lie between.", "The hybrid's gaps of these glasses can miss those of real films by about 2 eV either way. Silica's is 9.9 eV against a measured 8.9 (Afanas'ev and Stesmans, 2000)."], "against_photoemission": "This very pair wasn't compared. In the check's Hf₂La₂O₇ on Ge, the insulator's conduction edge over the channel's valence edge is 0.71 eV above one group's measured value, and the barrier for holes is 0.65 eV below what follows from that group's gap of the insulator. This design may miss by another amount.", "this_stack": {"electron_barrier_ev": 2.962, "hole_barrier_ev": 2.09, "r2scan_gap_at_one_k_point_ev": 0.368}, "mean_of_all_stacks": {"electron_barrier_ev": 2.734, "hole_barrier_ev": 2.319, "percent_with_a_gap": 80.0}, "partly_crystallised": false, "strongest_bragg_peak_of_the_cations": 0.309, "mean_atom_of_the_channel_faces": {"bonds_to_insulator_anions": 1.875, "bonds_to_insulator_cations": 0.0, "bonds_along_the_face": 0.125, "share_with_under_four_bonds": 0.0}, "largest_force_left_ev_angstrom": 0.534, "quench_ps": 13.8, "structure_from_learned_potential": {"lattice_angstrom": [[11.361, 0.0, 0.0], [0.0, 11.361, 0.0], [0.0, 0.0, 32.688]], "sites_fractional": [["Ge", 0.9758, 0.986, 0.4383], ["Ge", 0.2898, 0.2958, 0.4309], ["Ge", 0.0195, 0.5248, 0.4349], ["Ge", 0.2271, 0.7337, 0.4322], ["Ge", 0.5079, 0.0241, 0.4375], ["Ge", 0.7244, 0.2346, 0.4302], ["Ge", 0.4617, 0.4412, 0.4351], ["Ge", 0.7681, 0.7682, 0.4393], ["Ge", 0.1269, 0.381, 0.3909], ["Ge", 0.3705, 0.1285, 0.391], ["Ge", 0.1146, 0.8761, 0.3918], ["Ge", 0.3777, 0.6166, 0.3958], ["Ge", 0.6166, 0.375, 0.3879], ["Ge", 0.8688, 0.1185, 0.3913], ["Ge", 0.6254, 0.878, 0.3953], ["Ge", 0.8737, 0.6304, 0.3927], ["Ge", 0.9985, 0.2488, 0.3498], ["Ge", 0.2456, 0.9988, 0.3493], ["Ge", 0.9972, 0.7501, 0.3475], ["Ge", 0.2528, 0.5032, 0.3476], ["Ge", 0.4974, 0.246, 0.3458], ["Ge", 0.7461, 0.9971, 0.3478], ["Ge", 0.5, 0.749, 0.3516], ["Ge", 0.75, 0.5024, 0.3491], ["Ge", 0.125, 0.125, 0.3041], ["Ge", 0.375, 0.375, 0.3041], ["Ge", 0.125, 0.625, 0.3041], ["Ge", 0.375, 0.875, 0.3041], ["Ge", 0.625, 0.125, 0.3041], ["Ge", 0.875, 0.375, 0.3041], ["Ge", 0.625, 0.625, 0.3041], ["Ge", 0.875, 0.875, 0.3041], ["Ge", 0.0, 0.0, 0.2607], ["Ge", 0.25, 0.25, 0.2607], ["Ge", 0.0, 0.5, 0.2607], ["Ge", 0.25, 0.75, 0.2607], ["Ge", 0.5, 0.0, 0.2607], ["Ge", 0.75, 0.25, 0.2607], ["Ge", 0.5, 0.5, 0.2607], ["Ge", 0.75, 0.75, 0.2607], ["Ge", 0.125, 0.375, 0.2172], ["Ge", 0.375, 0.125, 0.2172], ["Ge", 0.125, 0.875, 0.2172], ["Ge", 0.375, 0.625, 0.2172], ["Ge", 0.625, 0.375, 0.2172], ["Ge", 0.875, 0.125, 0.2172], ["Ge", 0.625, 0.875, 0.2172], ["Ge", 0.875, 0.625, 0.2172], ["Ge", 0.0, 0.25, 0.1738], ["Ge", 0.25, 0.0, 0.1738], ["Ge", 0.0, 0.75, 0.1738], ["Ge", 0.25, 0.5, 0.1738], ["Ge", 0.5, 0.25, 0.1738], ["Ge", 0.75, 0.0, 0.1738], ["Ge", 0.5, 0.75, 0.1738], ["Ge", 0.75, 0.5, 0.1738], ["Ge", 0.125, 0.125, 0.1303], ["Ge", 0.375, 0.375, 0.1303], ["Ge", 0.125, 0.625, 0.1303], ["Ge", 0.375, 0.875, 0.1303], ["Ge", 0.625, 0.125, 0.1303], ["Ge", 0.875, 0.375, 0.1303], ["Ge", 0.625, 0.625, 0.1303], ["Ge", 0.875, 0.875, 0.1303], ["Ge", 0.0015, 0.9987, 0.0868], ["Ge", 0.2544, 0.2486, 0.0834], ["Ge", 0.0057, 0.4927, 0.0855], ["Ge", 0.2578, 0.7475, 0.0863], ["Ge", 0.4998, 0.9967, 0.0835], ["Ge", 0.7537, 0.2508, 0.0864], ["Ge", 0.501, 0.4957, 0.0838], ["Ge", 0.7497, 0.7527, 0.088], ["Ge", 0.1381, 0.3795, 0.0374], ["Ge", 0.3682, 0.1131, 0.0373], ["Ge", 0.1369, 0.8804, 0.0456], ["Ge", 0.3773, 0.6237, 0.0389], ["Ge", 0.6352, 0.3726, 0.0404], ["Ge", 0.887, 0.1334, 0.0435], ["Ge", 0.6378, 0.8753, 0.0405], ["Ge", 0.8741, 0.6243, 0.0483], ["Ge", 0.0279, 0.2322, 0.9968], ["Ge", 0.2206, 0.0035, 0.99], ["Ge", 0.0145, 0.741, 0.011], ["Ge", 0.2265, 0.5379, 0.9895], ["Ge", 0.5237, 0.2231, 0.0015], ["Ge", 0.7533, 0.0263, 0.9983], ["Ge", 0.5328, 0.724, 0.9991], ["Ge", 0.7505, 0.5209, 0.9993], ["O", 0.7486, 0.0225, 0.6892], ["La", 0.8826, 0.1796, 0.8963], ["O", 0.6041, 0.1481, 0.4525], ["Ta", 0.2628, 0.2558, 0.5951], ["Ta", 0.7963, 0.9126, 0.8222], ["La", 0.5913, 0.364, 0.6248], ["La", 0.0557, 0.9527, 0.6222], ["O", 0.5032, 0.869, 0.7525], ["O", 0.7026, 0.2832, 0.9008], ["O", 0.8774, 0.4391, 0.7827], ["Ta", 0.4689, 0.498, 0.8473], ["O", 0.3412, 0.4496, 0.8139], ["O", 0.0731, 0.7195, 0.6226], ["O", 0.3427, 0.9473, 0.6887], ["O", 0.4738, 0.5217, 0.6649], ["La", 0.8648, 0.8463, 0.7112], ["La", 0.7425, 0.0093, 0.6114], ["Ta", 0.9931, 0.3617, 0.818], ["O", 0.1808, 0.7656, 0.8472], ["O", 0.8052, 0.0091, 0.9465], ["O", 0.8268, 0.5086, 0.9523], ["O", 0.4497, 0.876, 0.8769], ["O", 0.9279, 0.9577, 0.8767], ["La", 0.1306, 0.9439, 0.8304], ["O", 0.5041, 0.0107, 0.5708], ["O", 0.667, 0.7185, 0.6943], ["O", 0.4068, 0.1725, 0.6315], ["O", 0.1164, 0.1156, 0.9749], ["O", 0.3818, 0.7704, 0.5572], ["O", 0.6352, 0.6152, 0.9789], ["La", 0.4578, 0.7569, 0.6897], ["O", 0.4052, 0.6489, 0.8497], ["O", 0.9498, 0.8348, 0.9734], ["La", 0.2541, 0.6335, 0.7911], ["La", 0.4825, 0.224, 0.5178], ["O", 0.9776, 0.1031, 0.6982], ["O", 0.7916, 0.2938, 0.4728], ["O", 0.6227, 0.4689, 0.7453], ["O", 0.5051, 0.316, 0.8436], ["O", 0.1772, 0.5916, 0.5566], ["O", 0.7517, 0.7598, 0.8351], ["La", 0.5732, 0.7816, 0.5345], ["La", 0.817, 0.5099, 0.7095], ["O", 0.8687, 0.8707, 0.6398], ["La", 0.2785, 0.9232, 0.5288], ["O", 0.08, 0.8436, 0.5513], ["O", 0.2718, 0.678, 0.662], ["O", 0.2863, 0.8133, 0.4717], ["La", 0.4757, 0.9776, 0.8184], ["Ta", 0.4183, 0.0138, 0.6184], ["La", 0.321, 0.2442, 0.7949], ["O", 0.4769, 0.2898, 0.9555], ["O", 0.6226, 0.1101, 0.9811], ["O", 0.0877, 0.8843, 0.6942], ["O", 0.5205, 0.4171, 0.4843], ["O", 0.7083, 0.8407, 0.5768], ["O", 0.1246, 0.6347, 0.7359], ["O", 0.4561, 0.0023, 0.4873], ["O", 0.6996, 0.6976, 0.4798], ["Ta", 0.112, 0.6338, 0.6784], ["Ta", 0.0523, 0.6878, 0.5676], ["O", 0.5376, 0.3066, 0.6935], ["O", 0.3277, 0.3719, 0.7319], ["La", 0.9374, 0.6481, 0.8146], ["O", 0.0356, 0.0726, 0.4765], ["O", 0.9528, 0.7123, 0.898], ["O", 0.2935, 0.0622, 0.8256], ["Ta", 0.8878, 0.8466, 0.9199], ["O", 0.0983, 0.2837, 0.7842], ["La", 0.5649, 0.0602, 0.7193], ["Ta", 0.832, 0.1766, 0.6961], ["Ta", 0.5426, 0.2787, 0.9011], ["La", 0.3126, 0.7545, 0.9073], ["O", 0.9378, 0.6578, 0.6816], ["O", 0.5007, 0.1497, 0.7781], ["O", 0.5746, 0.6203, 0.5812], ["O", 0.2125, 0.1106, 0.7383], ["O", 0.0341, 0.3176, 0.8738], ["O", 0.3677, 0.3826, 0.5905], ["La", 0.0399, 0.2716, 0.5019], ["Ta", 0.2135, 0.9538, 0.7225], ["O", 0.0941, 0.6316, 0.9825], ["O", 0.6966, 0.0059, 0.8557], ["O", 0.2693, 0.9509, 0.6062], ["O", 0.6221, 0.3086, 0.5561], ["O", 0.7233, 0.9332, 0.7729], ["O", 0.5385, 0.9442, 0.6512], ["La", 0.1258, 0.2876, 0.7073], ["O", 0.084, 0.5088, 0.8226], ["O", 0.9191, 0.3275, 0.6957], ["O", 0.1621, 0.218, 0.6408], ["O", 0.5174, 0.4669, 0.9019], ["O", 0.8718, 0.8782, 0.4574], ["O", 0.8912, 0.331, 0.549], ["O", 0.4332, 0.6111, 0.744], ["O", 0.8225, 0.6768, 0.7576], ["La", 0.0164, 0.4861, 0.9164], ["O", 0.5033, 0.1244, 0.8918], ["O", 0.9685, 0.4586, 0.4793], ["O", 0.2407, 0.5311, 0.936], ["O", 0.1278, 0.306, 0.5667], ["O", 0.232, 0.864, 0.7693], ["O", 0.8633, 0.242, 0.828], ["O", 0.9511, 0.8796, 0.7987], ["La", 0.5822, 0.9505, 0.9206], ["O", 0.1106, 0.4767, 0.6658], ["Ta", 0.4721, 0.4454, 0.7155], ["La", 0.7576, 0.4427, 0.5185], ["La", 0.359, 0.6012, 0.5945], ["O", 0.9625, 0.2931, 0.9531], ["O", 0.7545, 0.479, 0.64], ["La", 0.6931, 0.3191, 0.7974], ["O", 0.8697, 0.5079, 0.8655], ["O", 0.7333, 0.7948, 0.9194], ["O", 0.3083, 0.1461, 0.5559], ["O", 0.1224, 0.6317, 0.4532], ["O", 0.2583, 0.2668, 0.4823], ["O", 0.9001, 0.623, 0.5637], ["O", 0.9341, 0.0952, 0.5991], ["La", 0.7598, 0.6808, 0.6191], ["La", 0.9519, 0.2976, 0.6109], ["O", 0.7354, 0.2019, 0.7421], ["La", 0.6247, 0.6929, 0.7699], ["La", 0.7141, 0.5899, 0.8984], ["O", 0.6172, 0.5334, 0.8263], ["O", 0.2476, 0.9221, 0.9461], ["O", 0.4799, 0.7835, 0.9534], ["O", 0.7619, 0.2179, 0.6444]]}, "structure_after_r2scan": {"lattice_angstrom": [[11.361, 0.0, 0.0], [0.0, 11.361, 0.0], [0.0, 0.0, 32.688]], "sites_fractional": [["Ge", 0.9743, 0.9827, 0.4393], ["Ge", 0.2891, 0.2932, 0.4341], ["Ge", 0.0195, 0.5221, 0.4348], ["Ge", 0.2315, 0.7255, 0.4325], ["Ge", 0.505, 0.0241, 0.439], ["Ge", 0.7274, 0.2292, 0.4336], ["Ge", 0.4637, 0.4371, 0.436], ["Ge", 0.7706, 0.7617, 0.4389], ["Ge", 0.1281, 0.3772, 0.3916], ["Ge", 0.37, 0.129, 0.3916], ["Ge", 0.119, 0.8751, 0.3926], ["Ge", 0.3809, 0.6117, 0.3939], ["Ge", 0.6215, 0.3714, 0.3889], ["Ge", 0.8689, 0.1167, 0.3907], ["Ge", 0.6228, 0.8749, 0.3968], ["Ge", 0.8759, 0.6279, 0.3914], ["Ge", 0.9987, 0.2484, 0.3499], ["Ge", 0.247, 0.999, 0.3494], ["Ge", 0.9993, 0.7511, 0.348], ["Ge", 0.2512, 0.5002, 0.3477], ["Ge", 0.4981, 0.246, 0.3468], ["Ge", 0.7436, 0.9946, 0.3486], ["Ge", 0.4996, 0.7485, 0.3511], ["Ge", 0.7499, 0.5005, 0.3488], ["Ge", 0.125, 0.125, 0.3041], ["Ge", 0.375, 0.375, 0.3041], ["Ge", 0.125, 0.625, 0.3041], ["Ge", 0.375, 0.875, 0.3041], ["Ge", 0.625, 0.125, 0.3041], ["Ge", 0.875, 0.375, 0.3041], ["Ge", 0.625, 0.625, 0.3041], ["Ge", 0.875, 0.875, 0.3041], ["Ge", 0.0, 0.0, 0.2607], ["Ge", 0.25, 0.25, 0.2607], ["Ge", 0.0, 0.5, 0.2607], ["Ge", 0.25, 0.75, 0.2607], ["Ge", 0.5, 0.0, 0.2607], ["Ge", 0.75, 0.25, 0.2607], ["Ge", 0.5, 0.5, 0.2607], ["Ge", 0.75, 0.75, 0.2607], ["Ge", 0.125, 0.375, 0.2172], ["Ge", 0.375, 0.125, 0.2172], ["Ge", 0.125, 0.875, 0.2172], ["Ge", 0.375, 0.625, 0.2172], ["Ge", 0.625, 0.375, 0.2172], ["Ge", 0.875, 0.125, 0.2172], ["Ge", 0.625, 0.875, 0.2172], ["Ge", 0.875, 0.625, 0.2172], ["Ge", 0.0, 0.25, 0.1738], ["Ge", 0.25, 0.0, 0.1738], ["Ge", 0.0, 0.75, 0.1738], ["Ge", 0.25, 0.5, 0.1738], ["Ge", 0.5, 0.25, 0.1738], ["Ge", 0.75, 0.0, 0.1738], ["Ge", 0.5, 0.75, 0.1738], ["Ge", 0.75, 0.5, 0.1738], ["Ge", 0.125, 0.125, 0.1303], ["Ge", 0.375, 0.375, 0.1303], ["Ge", 0.125, 0.625, 0.1303], ["Ge", 0.375, 0.875, 0.1303], ["Ge", 0.625, 0.125, 0.1303], ["Ge", 0.875, 0.375, 0.1303], ["Ge", 0.625, 0.625, 0.1303], ["Ge", 0.875, 0.875, 0.1303], ["Ge", 0.0001, 0.0, 0.0879], ["Ge", 0.2533, 0.2492, 0.0844], ["Ge", 0.0048, 0.4928, 0.0865], ["Ge", 0.2579, 0.7483, 0.0872], ["Ge", 0.4987, 0.998, 0.0843], ["Ge", 0.7532, 0.2527, 0.0875], ["Ge", 0.5, 0.4979, 0.0845], ["Ge", 0.7482, 0.7534, 0.089], ["Ge", 0.1368, 0.3807, 0.0386], ["Ge", 0.3674, 0.1156, 0.0383], ["Ge", 0.1354, 0.8809, 0.0475], ["Ge", 0.3787, 0.629, 0.0392], ["Ge", 0.6351, 0.3762, 0.0418], ["Ge", 0.8855, 0.1349, 0.0449], ["Ge", 0.6368, 0.8781, 0.0418], ["Ge", 0.8711, 0.623, 0.05], ["Ge", 0.0262, 0.2339, 0.9988], ["Ge", 0.2187, 0.0038, 0.9922], ["Ge", 0.012, 0.7403, 0.0148], ["Ge", 0.2252, 0.5419, 0.9919], ["Ge", 0.5212, 0.2302, 0.0041], ["Ge", 0.7464, 0.0322, 0.0014], ["Ge", 0.5328, 0.7328, 0.9995], ["Ge", 0.7469, 0.5257, 0.9999], ["O", 0.7088, 0.0318, 0.6893], ["La", 0.883, 0.1811, 0.8983], ["O", 0.6061, 0.1423, 0.4542], ["Ta", 0.2557, 0.2574, 0.6002], ["Ta", 0.7772, 0.9114, 0.8228], ["La", 0.6044, 0.3903, 0.6221], ["La", 0.0471, 0.9426, 0.6215], ["O", 0.4781, 0.8276, 0.7568], ["O", 0.6998, 0.2813, 0.9043], ["O", 0.8841, 0.4465, 0.7841], ["Ta", 0.4708, 0.5014, 0.8484], ["O", 0.334, 0.4559, 0.8196], ["O", 0.0524, 0.7104, 0.6201], ["O", 0.3398, 0.9572, 0.7014], ["O", 0.4692, 0.5355, 0.6635], ["La", 0.8349, 0.86, 0.7121], ["La", 0.7277, 0.013, 0.6118], ["Ta", 0.9976, 0.3739, 0.8223], ["O", 0.1929, 0.7739, 0.8508], ["O", 0.8015, 0.0145, 0.9512], ["O", 0.8231, 0.5144, 0.9535], ["O", 0.4515, 0.8878, 0.8755], ["O", 0.9567, 0.9734, 0.8904], ["La", 0.1176, 0.9527, 0.8388], ["O", 0.5318, 0.0569, 0.5722], ["O", 0.6601, 0.7324, 0.694], ["O", 0.3829, 0.1676, 0.6412], ["O", 0.1152, 0.1164, 0.9784], ["O", 0.3902, 0.7552, 0.5617], ["O", 0.6322, 0.621, 0.9809], ["La", 0.4565, 0.7711, 0.6902], ["O", 0.4206, 0.6588, 0.8471], ["O", 0.9445, 0.837, 0.9793], ["La", 0.2571, 0.6421, 0.7945], ["La", 0.4857, 0.2167, 0.5216], ["O", 0.9365, 0.0621, 0.7081], ["O", 0.7967, 0.2837, 0.476], ["O", 0.6241, 0.4716, 0.7429], ["O", 0.5089, 0.3205, 0.8452], ["O", 0.1681, 0.5763, 0.5588], ["O", 0.7417, 0.7566, 0.8383], ["La", 0.5809, 0.7377, 0.5365], ["La", 0.8327, 0.5069, 0.7118], ["O", 0.8594, 0.8772, 0.64], ["La", 0.2796, 0.9036, 0.5289], ["O", 0.0842, 0.8344, 0.5487], ["O", 0.2561, 0.6874, 0.6647], ["O", 0.3009, 0.7884, 0.4734], ["La", 0.4325, 0.9561, 0.8086], ["Ta", 0.4131, 0.0305, 0.6117], ["La", 0.3166, 0.2499, 0.8007], ["O", 0.4818, 0.3102, 0.9602], ["O", 0.6163, 0.1136, 0.9847], ["O", 0.0913, 0.868, 0.6924], ["O", 0.525, 0.4223, 0.4844], ["O", 0.6876, 0.8302, 0.5812], ["O", 0.1102, 0.6565, 0.7433], ["O", 0.4437, 0.0044, 0.4873], ["O", 0.709, 0.683, 0.4788], ["Ta", 0.097, 0.6606, 0.6858], ["Ta", 0.0455, 0.6799, 0.5646], ["O", 0.538, 0.3149, 0.688], ["O", 0.337, 0.3664, 0.7325], ["La", 0.9358, 0.6573, 0.814], ["O", 0.0308, 0.0688, 0.4778], ["O", 0.9472, 0.7187, 0.9016], ["O", 0.2707, 0.0739, 0.8303], ["Ta", 0.8901, 0.8558, 0.9252], ["O", 0.1056, 0.303, 0.7878], ["La", 0.5228, 0.1131, 0.7085], ["Ta", 0.8162, 0.1691, 0.6994], ["Ta", 0.5402, 0.2897, 0.9044], ["La", 0.3224, 0.7602, 0.907], ["O", 0.925, 0.676, 0.6844], ["O", 0.4677, 0.1333, 0.7747], ["O", 0.6228, 0.5765, 0.5754], ["O", 0.1844, 0.1183, 0.738], ["O", 0.0379, 0.3263, 0.8774], ["O", 0.3535, 0.3879, 0.597], ["La", 0.0241, 0.2708, 0.5051], ["Ta", 0.1965, 0.9599, 0.7258], ["O", 0.0898, 0.6301, 0.9866], ["O", 0.7205, 0.0201, 0.8611], ["O", 0.2732, 0.9434, 0.6038], ["O", 0.6206, 0.3142, 0.5565], ["O", 0.6926, 0.9214, 0.776], ["O", 0.5146, 0.953, 0.6477], ["La", 0.1307, 0.3091, 0.7123], ["O", 0.0841, 0.5229, 0.8282], ["O", 0.9228, 0.308, 0.6969], ["O", 0.1499, 0.2367, 0.6454], ["O", 0.5113, 0.4772, 0.9037], ["O", 0.8719, 0.8727, 0.4568], ["O", 0.8902, 0.3437, 0.552], ["O", 0.4248, 0.5988, 0.7447], ["O", 0.8197, 0.6795, 0.7591], ["La", 0.0153, 0.4948, 0.9179], ["O", 0.4882, 0.1392, 0.9], ["O", 0.9656, 0.4587, 0.4787], ["O", 0.2403, 0.5382, 0.939], ["O", 0.1257, 0.2917, 0.5676], ["O", 0.2226, 0.882, 0.775], ["O", 0.8697, 0.2516, 0.8305], ["O", 0.9339, 0.8925, 0.8047], ["La", 0.5822, 0.965, 0.9183], ["O", 0.0888, 0.4988, 0.6778], ["Ta", 0.4719, 0.4545, 0.7144], ["La", 0.7521, 0.4533, 0.5215], ["La", 0.3274, 0.6003, 0.6029], ["O", 0.9617, 0.296, 0.9558], ["O", 0.7764, 0.4794, 0.6435], ["La", 0.7026, 0.3314, 0.8013], ["O", 0.869, 0.5104, 0.8664], ["O", 0.7332, 0.8068, 0.9213], ["O", 0.3185, 0.1409, 0.5641], ["O", 0.1216, 0.6298, 0.4524], ["O", 0.2566, 0.2618, 0.4846], ["O", 0.8919, 0.6249, 0.558], ["O", 0.9329, 0.0911, 0.6008], ["La", 0.779, 0.6825, 0.621], ["La", 0.9442, 0.2936, 0.6157], ["O", 0.7212, 0.2147, 0.7437], ["La", 0.6188, 0.6834, 0.772], ["La", 0.7181, 0.6065, 0.8978], ["O", 0.6225, 0.5279, 0.8273], ["O", 0.247, 0.92, 0.9495], ["O", 0.4846, 0.7956, 0.9541], ["O", 0.7597, 0.2164, 0.645]]}, "definitions": "The barrier for holes is the channel's valence edge less the insulator's, and that for electrons is the insulator's conduction edge less the channel's. By our own rule, the glass's valence edge passes over one filled level for every 20 anions, which in oxides usually puts it 0.2 to 0.7 eV under the highest, and with nitrogen can put it further. Its conduction edge passes over up to as many empty levels that are spread over fewer than ten atoms.", "run_times": ["r²SCAN and HSE06 on the channel's crystal in our DFT code (8 atoms): 44 s on 16 vCPUs (Intel Xeon).", "melt, quench and vibrations of the glass with PET-MAD, 6 runs (95 atoms): 2,157 to 3,503 s each on 4 vCPUs (AMD EPYC).", "r²SCAN relaxation of the glass in our DFT code, 6 runs (95 atoms): 153 to 1,189 s each on 16 vCPUs (AMD EPYC, Intel Xeon).", "levels of the glass in our DFT code, once with HSE06 and twice with dielectric-dependent PBE0, 6 runs (95 atoms): 379 to 467 s each on 16 vCPUs (AMD EPYC, Intel Xeon).", "melt and quench of the insulator on the channel with PET-MAD, 10 runs (216 atoms): 802 to 1,340 s each on 16 vCPUs (AMD EPYC).", "r²SCAN relaxation of the stack in our DFT code, 10 runs (216 atoms): 286 to 861 s each on 16 vCPUs (AMD EPYC, Intel Xeon)."]}